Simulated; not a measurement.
{"material": "amorphous Nb₃₅Ti₇Te₅₈ oxide", "nominal_atomic_percent": {"Nb": 11.02, "O": 68.5, "Te": 18.27, "Ti": 2.2}, "how_its_cells_were_made": "The learned potential PET-MAD-S 1.6 cooled 6 melts of about 100 atoms (starting temperature 3100 to 3800 K) at 69 to 83 K/ps, with its pressure corrected to DFT's, to 45% of their starting temperature, and then to 300 K in a few ps. VASP, in r²SCAN+rVV10 without spin, then relaxed each glass's atoms and volume at 0 K. Springs kept the hot anions from pairing. So fast a quench leaves more disorder than a real glass has, and the composition may really crystallise or unmix.", "cell": "Number 5 of 6. One cell's values scatter about the glass's.", "atoms_in_the_cell": {"Nb": 12, "O": 70, "Te": 18, "Ti": 2}, "structure": {"method": "A learned potential's quench, last relaxed in r²SCAN+rVV10 by our DFT code.", "cubic_cell_side_angstrom": 11.446, "positions_angstrom": {"Nb": [[0.2, 2.2, 2.15], [3.02, 6.51, 3.75], [7.36, 5.11, 7.2], [2.16, 0.28, 10.89], [8.52, 8.2, 7.04], [9.22, 10.77, 9.02], [2.88, 8.72, 6.01], [3.59, 2.75, 8.37], [6.29, 10.22, 11.09], [6.2, 11.22, 3.26], [0.57, 10.6, 3.9], [8.67, 10.93, 5.17]], "O": [[4.02, 10.22, 6.02], [1.82, 6.89, 5.64], [5.7, 1.33, 2.26], [4.29, 5.42, 2.96], [10.65, 10.95, 5.09], [10.84, 9.22, 2.96], [10.15, 0.26, 10.58], [7.95, 3.6, 8.23], [8.68, 8.84, 8.89], [1.97, 10.03, 0.17], [6.58, 8.21, 11.1], [4.49, 6.26, 11.09], [0.66, 4.16, 1.94], [2.1, 2.32, 2.8], [8.04, 10.36, 10.6], [8.67, 8.77, 5.09], [1.08, 4.34, 10.76], [10.47, 7.79, 7.12], [5.97, 0.77, 10.82], [0.4, 0.23, 2.4], [8.84, 10.27, 7.04], [1.55, 2.31, 8.34], [3.47, 1.69, 10.21], [6.71, 10.66, 5.2], [1.86, 9.24, 4.33], [1.06, 6.61, 3.13], [6.42, 3.56, 10.62], [4.53, 9.17, 0.51], [10.5, 2.3, 3.54], [9.71, 6.37, 3.57], [8.14, 6.53, 5.92], [2.54, 4.7, 4.63], [7.94, 0.69, 8.66], [1.34, 9.25, 6.96], [6.63, 10.52, 1.42], [8.07, 8.31, 2.53], [4.84, 10.0, 3.17], [2.01, 6.31, 0.45], [6.53, 8.44, 7.18], [10.77, 6.88, 9.68], [7.9, 3.26, 3.29], [10.06, 7.89, 0.64], [3.37, 3.86, 6.91], [3.55, 1.17, 7.03], [5.72, 5.58, 7.49], [11.29, 5.2, 5.28], [8.3, 6.46, 8.37], [0.96, 1.48, 0.17], [4.06, 7.56, 4.87], [5.34, 9.79, 9.27], [7.33, 3.93, 5.66], [3.4, 4.46, 9.46], [3.68, 0.31, 0.84], [5.12, 0.98, 4.72], [1.87, 0.42, 4.67], [6.86, 5.92, 3.52], [1.13, 2.81, 5.61], [8.51, 1.4, 5.45], [10.6, 0.81, 8.12], [10.26, 2.54, 0.86], [5.96, 4.02, 1.66], [9.19, 5.01, 10.69], [1.73, 11.24, 9.11], [11.02, 9.74, 9.04], [3.71, 8.05, 7.67], [7.16, 5.95, 0.41], [8.53, 2.36, 10.57], [3.29, 7.77, 2.24], [5.44, 2.39, 8.39], [8.26, 11.05, 3.33]], "Te": [[9.45, 9.33, 1.64], [4.85, 1.8, 0.51], [0.96, 0.67, 7.59], [3.26, 9.63, 1.83], [1.55, 4.67, 6.25], [8.99, 3.14, 4.82], [0.35, 8.17, 8.44], [10.42, 2.11, 10.44], [7.74, 4.1, 0.43], [0.28, 5.46, 0.64], [8.96, 6.92, 10.26], [11.34, 6.98, 4.57], [5.65, 7.12, 0.9], [5.98, 4.24, 3.51], [3.11, 4.78, 11.28], [5.17, 0.22, 6.46], [5.36, 8.0, 8.6], [2.67, 2.16, 4.59]], "Ti": [[8.18, 7.16, 4.01], [7.15, 2.31, 9.21]]}}, "density": {"method": "The volume that VASP's r²SCAN+rVV10 gave after the learned potential's quench.", "known_error": "It was 4% from the measured density (root mean square) in 45 oxide glasses and dense films.", "g_per_cm3": 5.12}, "thermal_conductivity": {"method": "Calculated by the harmonic theory of Allen and Feldman, in r²SCAN+rVV10 without spin, by our plane-wave PAW DFT code. That relaxed the cell's atoms again at its volume, to 0.003 eV/Å, and found its force constants by perturbation theory, at 500 eV and Γ. They were interpolated to 4×4×4 wavevectors, with the long-ranged forces of the Born charges. A mode's diffusivity sums its couplings to the others by the heat flux, and we gave that sum's delta function a Gaussian's standard deviation of 1 meV, which is four spacings of the lower half of the modes. The modes have Bose–Einstein statistics, and the structure is frozen at every temperature. Anharmonicity, the long free paths of sound waves, any electrons' heat and a film's interfaces are left out.", "known_error": "It usually reads low, and it failed its check on films. For about 55 bulk oxide glasses at room temperature, it gave a median 0.8 of the measured value, and 0.65 to 1.1 for eight in ten. About a quarter of those were measured as diffusivities, which we multiplied by our own heat capacities. For 19 oxide and nitride films the median was 0.8 too, but that range was 0.5 to 1.6, and it predicted the changes between one laboratory's films no better than assuming none. In–Zn and In–Ga–Zn oxides read 0.45 to 0.75, and no oxide of Hf or Zr could be checked. Other temperatures are nearly unchecked, and the cold values can be much lower still, as Si₃N₄'s was at 100 K.", "cautions": ["Some of these results are doubtful; see the notes after them."], "at_300_k_w_per_m_k": 0.671, "along_x_y_and_z_at_300_k_w_per_m_k": [0.631, 0.673, 0.71], "by_temperature_w_per_m_k": {"100 K": 0.354, "150 K": 0.477, "200 K": 0.564, "250 K": 0.627, "300 K": 0.671, "400 K": 0.728, "500 K": 0.761, "600 K": 0.78}, "notes_on_the_results": {"cautions": ["In this cell, some interpolated modes away from Γ are imaginary, and are left out."]}}, "dielectric_response": {"method": "Perturbation theory in r²SCAN+rVV10 by our DFT code, on a shifted 2×2×2 mesh, with the ions' part from the harmonic modes at Γ. One soft mode can dominate that part in a cell.", "known_error": "These weren't themselves checked against measurements. In 356 oxide cells both constants were a median 2% above those of a method in VASP, whose static constant erred by about 25% against measured oxides. That one was 1.6 to 1.8 times too high for five of nine films with much La or Zr, and only 0.4 to 0.6 of the four highest measured constants, those of Nb₂O₅, SrTa₂O₆, LaLuO₃ and a bismuth borate.", "electronic_dielectric_constant": 4.82, "static_dielectric_constant": 29.3, "mean_born_charges_e": {"Nb": 6.52, "O": -2.46, "Te": 4.62, "Ti": 5.51}}, "run_times": ["r²SCAN+rVV10 relaxation, perturbation theory with a field and Allen–Feldman sums in our DFT code (102 atoms): 707 s on 16 vCPUs (AMD EPYC)."]}